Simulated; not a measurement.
{"series": "The hops that limit the travel of guests with a vacancy of Zn in zinc-blende ZnS, at the charge -2", "what_changes": "the guest", "about": "These values are gathered from the members' own records, and the series may have further members that aren't given here. A pair of members is compared in the methods that have both. The methods disagree on it if two put it in opposite orders, each by more than any stated margin, and it's otherwise too close to tell if one is within that margin. Signs are counted likewise. A percentage is null where the mean size is within the margin. Agreement between methods doesn't show that they're right.", "quantities": [{"quantity": "the migration volume, in Å³", "methods_and_checks": ["Plane-wave PAW DFT, from supercells' stresses, with each method on its own lattice. This kind missed its check against measurements. The main methods missed five measured migration volumes, all small, by 93% of their mean size on average. Only one was in a host with a gap, germanium, where r²SCAN has the right sign but over twice the size. No saddle's anisotropy was checked. A migration volume can depend on the supercell's size, mostly in oxides and Ge. In r²SCAN a larger supercell changed 13 of 77 migration volumes by over 10% and 0.5 Å³, with a median of 19% among those. Ten of them were among the 32 in oxides, and two among the five in Ge."], "members": [{"member": "Be on a site of Zn paired with a vacancy of Zn", "note": "The atom that moves most is Be.", "r²SCAN": 5.4, "HSE06": 6.0, "PBEsol": 3.8}, {"member": "Cd on a site of Zn paired with a vacancy of Zn", "note": "The atom that moves most is Zn."}, {"member": "Cu on a site of Zn paired with a vacancy of Zn", "note": "The atom that moves most is Zn.", "r²SCAN": -3.2, "HSE06": -3.1, "PBEsol": -4.5}, {"member": "Mg on a site of Zn paired with a vacancy of Zn", "note": "The atom that moves most is Zn.", "r²SCAN": -3.0, "HSE06": -3.2}, {"member": "Ni on a site of Zn paired with a vacancy of Zn", "note": "The atom that moves most is Zn.", "HSE06": -2.4, "PBEsol": -3.2}]}]}